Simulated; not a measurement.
{"formula": "Sr6N3Br2F", "space_group": "P-3m1", "property": "refractive index and optical absorption", "method": {"name": "r²SCAN by independent particles, moved to HSE06's gap, without excitons, local fields, phonons or spin–orbit coupling", "program": "dft", "known_error": "In our tests on 54 crystals with direct gaps over 1.2 eV, it missed the refractive index measured below the gap by 3% on average, while Abbe numbers were about a quarter too high, and absorption near the edge was often only half the measured."}, "notes": ["The onsets share the error of HSE06's gap. In our tests on 150 semiconductors to which it gave 1 to 4 eV, HSE06 missed the measured gap by 0.3 eV on average, and was up to about 1 eV too narrow in ionic ones.", "The remaining notes are on the crystal's structure and ground state.", "The gap in r²SCAN is typically 20 to 30% too narrow, by our tests."], "values": {"refractive_index_at_long_wavelengths": 2.1, "electronic_permittivity": 4.41, "refractive_index_at_589_nm": 2.23, "refractive_index_at_589_nm_by_polarisation": {"across c": 2.22, "along c": 2.24}, "birefringence_at_long_wavelengths": 0.028, "birefringence_at_589_nm": 0.024, "abbe_number": 9.1, "onset_of_direct_absorption_at_1_per_μm_eV": 2.85, "onset_above_band_gap_eV": 0.16, "onset_of_direct_absorption_at_10_per_μm_eV": 3.31, "direct_absorption_at_589_nm_per_μm": 0, "efficiency_of_an_ideal_solar_cell_0.5_μm_thick_by_direct_absorption_percent": 6.0}, "structure": {"cell": {"a": 3.881, "c": 20.74}, "sites": [["Sr", "2c", 0, 0, 0.2913], ["Sr", "2d", "1/3", "2/3", 0.0647], ["Sr", "2d", "1/3", "2/3", 0.5793], ["N", "1a", 0, 0, 0], ["N", "2d", "1/3", "2/3", 0.3559], ["Br", "2d", "1/3", "2/3", 0.822], ["F", "1b", 0, 0, 0.5]], "relaxed_in": "r²SCAN", "starting_structure": "a calculated one, made by putting other elements into a structure from the Materials Project or the Crystallography Open Database and relaxing it with the learned potential PET-OMat"}, "ground_state": {"method": "r²SCAN", "program": "dft", "energy_above_hull_meV_per_atom": 6, "magnetic_order": "none"}, "notes_on_the_results": {"notes": ["Every transition is moved up by 0.57 eV, which makes the least direct gap 2.84 eV, as in HSE06. The band gap in HSE06 is 2.69 eV, and without phonons nothing is absorbed between the two.", "The transition across r²SCAN's least direct gap, at Γ, is allowed: its Kane energy 2|p|²/m is 2.18 eV, as a mean over polarisations (3.3 across c and 0.00 along c). That is summed over the 2 transitions within about 0.03 eV of the lowest.", "The polarisations' onsets lie close together: their spread, from where one reaches 1 per μm to where all do, is 0.04 eV.", "Up to 10 eV, the mean ε₂, smoothed by 0.1 eV, has peaks of 5.0 at 4.8 eV, 3.4 at 6.5 eV and 5.1 at 9.1 eV.", "Sunlight (AM1.5G) offers 4.1 mA/cm² above the band gap of 2.69 eV, of which a film 500 nm thick on a mirror, with no reflection at its front, absorbs 2.7 by direct transitions. With only the radiative loss of a perfect absorber with that gap, a film's efficiency would be 6.0%."]}, "run_times": {"this_property": ["HSE06 single point with band energies (12 atoms, 36 k-points, bands at 4 k-points): 17 s on 16 vCPUs (AMD EPYC).", "r²SCAN single point with independent-particle optics (12 atoms, 98 k-points, 129 bands, k·p interpolation between the k-points): 92 s on 4 vCPUs (Intel Xeon).", "r²SCAN single point with independent-particle optics (12 atoms, 98 k-points, 1 k-point for the optics, 51 empty bands): 32 s on 4 vCPUs (Intel Xeon).", "Together these used 13 vCPU-minutes."]}}